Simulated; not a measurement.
{"formula": "PtS", "space_group": "P4_2/mmc", "property": "the cohesive energy", "method": {"name": "diffusion Monte Carlo on cohesion, starting from the crystal as relaxed in r²SCAN", "program": "QMCPACK 4.4.0; Quantum ESPRESSO 7.5", "as_run": ["QMCPACK calculated the energy by diffusion Monte Carlo, with the nodes of LDA's orbitals, for the structure that r²SCAN relaxed, and moved no atom."], "by_quantity": ["cohesive energy: diffusion Monte Carlo"], "in_general": "Fixed-node diffusion Monte Carlo on LDA's orbitals with ccECP pseudopotentials, extrapolated from two supercells and two time steps, without vibrations or spin–orbit coupling. In our tests this set-up missed twelve simple crystals' measurements without zero-point energy (Goldzak et al., 2022) by 0.05 eV per atom on average and 0.12 at most. r²SCAN's average was 0.06. This set-up missed some compounds of Ti or later groups' metals by up to 0.8. Quantum ESPRESSO gives the crystal's orbitals and size corrections, and QMCPACK its energy. The free atoms are QMCPACK's on PySCF's orbitals, or PySCF's alone for H, Li, Be, Na and Mg. Our own scripts extrapolate the energies.", "caveats": ["In our tests, compounds of Nb, Mo, Rh, Pd, W and Pt were bound too weakly, by up to 1.5 eV for each such atom, so the cohesive energy of PtS may be up to 0.75 eV per atom too low, beyond its error.", "Spin–orbit coupling, which is left out, lowers the free atoms by about 0.28 eV per atom, by measured or calculated levels, so the cohesive energy of PtS is too high by up to about that much, here and in a functional alike.", "The error is that of the walks' statistics and of the extrapolation from two supercells to an endless crystal, with an allowance for the fixed nodes and the pseudopotentials. That allowance, 0.06 eV per atom, mostly cancels between two forms of one formula. But a run scatters by about 0.02, or about its statistical error where that is larger, and such scatter doesn't cancel."]}, "notes": ["QMCPACK calculated the energy by diffusion Monte Carlo, with the nodes of LDA's orbitals, for the structure that r²SCAN relaxed, and moved no atom.", "The error is that of the walks' statistics and of the extrapolation from two supercells to an endless crystal, with an allowance for the fixed nodes and the pseudopotentials. That allowance, 0.06 eV per atom, mostly cancels between two forms of one formula. But a run scatters by about 0.02, or about its statistical error where that is larger, and such scatter doesn't cancel. The statistical error is a chosen aim, which longer walks would lower."], "caution": "Some of these results are doubtful; see the notes after them.", "structure": {"cell": {"a": 3.495, "c": 6.112}, "sites": [["Pt", "2c", 0, 0.5, 0], ["S", "2e", 0, 0, 0.25]], "relaxed_in": "r²SCAN", "starting_structure": "a measured one from the Crystallography Open Database"}, "values": {"cohesive_energy_by_diffusion_Monte_Carlo_in_eV_per_atom": 4.65, "correction_by_diffusion_Monte_Carlo_to_the_cohesive_energy_in_eV_per_atom": null}, "notes_on_the_results": {"notes": ["Cohesive energy by diffusion Monte Carlo: 4.65 ± 0.08 eV per atom, from free atoms with the same pseudopotentials, without zero-point motion.", "r²SCAN itself gives 4.86 eV per atom. The difference, −0.21, doesn't count as a correction, since this set-up may have a larger error for such a compound.", "The walks were in supercells of 8 and 24 atoms at a time step of 0.025 Ha⁻¹, and in the smaller at 0.05 too. Their cohesive energies were first corrected in LDA, by −0.067 and −0.064 eV per atom for their k-points, and by −1.013 and −0.338 for their size, after Kwee, Zhang and Krakauer (2008). The extrapolation to an endless crystal then changes the larger's by −0.016, and that to no time step by −0.082. The walks' statistics alone give an error of 0.043. In our tests, compounds of Nb, Mo, Rh, Pd, W and Pt were bound too weakly, by up to 1.5 eV for each such atom, so the cohesive energy of PtS may be up to 0.75 eV per atom too low, beyond its error. Spin–orbit coupling, which is left out, lowers the free atoms by about 0.28 eV per atom, by measured or calculated levels, so the cohesive energy of PtS is too high by up to about that much, here and in a functional alike."], "on_the_method": {"uncertainty_of_the_calculation": {"cohesive energy": "0.08 eV per atom"}}}, "run_times": {"this_calculation": ["Quantum ESPRESSO, LDA ground states without and with the KZK finite-size correction (4 atoms, 144 k-points, 440 Ry cutoff): 3.1 min on 16 vCPUs (AMD EPYC)."]}}